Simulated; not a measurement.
{"formula": "SrSnS2", "space_group": "Pmc2_1", "property": "spin–orbit splittings at the band edges", "method": {"name": "r²SCAN with spin–orbit coupling", "program": "dft", "known_error": "In our tests on 11 semiconductors with no atom heavier than tellurium, r²SCAN's split-off energies were typically 5% under the measured ones (in Carrier and Wei, arXiv:cond-mat/0403409), while its gaps are usually too narrow, and its spin splittings have had only one test against measurement (Sakano et al., arXiv:1205.3005)."}, "notes": ["The bands, and so the gap, were made self-consistent with spin–orbit coupling, with no atom moved.", "Coordinates of k are in the reciprocal axes of the conventional cell."], "caution": "The crystal's structure or ground state is in some doubt; see the notes after the results.", "values": {"r²SCAN_gap_without_the_coupling_eV": 0.69, "r²SCAN_gap_with_the_coupling_eV": 0.66, "valence_top_at": "near k = (0.49, 0, 0)", "conduction_bottom_at": "near k = (0, 0.49, 0)", "valence_spin_splitting_meV": 12, "valence_spin_splitting_coefficient_α_eV_Å": 0.34, "conduction_spin_splitting_meV": 31, "conduction_spin_splitting_coefficient_α_eV_Å": 0.99}, "structure": {"cell": {"a": 4.21, "b": 4.154, "c": 11.487}, "sites": [["Sr", "2a", 0, 0.1805, 0], ["Sn", "2b", 0.5, 0.3737, 0.2375], ["S", "2a", 0, 0.2282, 0.7315], ["S", "2b", 0.5, 0.3173, 0.4535]], "relaxed_in": "r²SCAN+rVV10", "starting_structure": "a calculated one from the Open Quantum Materials Database"}, "ground_state": {"method": "r²SCAN+rVV10", "program": "dft", "energy_above_hull_meV_per_atom": 18, "magnetic_order": "none"}, "notes_on_the_results": {"notes": ["Without the coupling, neither edge is a threefold level that lies clear of the other bands, so no split-off energy is given.", "Spins at the valence edge: the band's two branches lie 12 meV apart. The edge lies 0.018 Å⁻¹ from the zone-boundary point k = (0.5, 0, 0), where time reversal makes them meet, and 2.7 meV higher than the band there. Near that point they part by 2αk, with a linear coefficient α of 0.34 eV Å across [0 0 1] and next to nothing along it. The spins circle round the point at right angles to k, in Rashba's pattern. Their component along any one axis makes up at most 51% of their squared length, with each direction of k weighted by its splitting squared. Rashba's pattern makes up 100% of the spins' squared length, with the same weights.", "Spins at the conduction edge: the band's two branches lie 31 meV apart. The edge lies 0.016 Å⁻¹ from the zone-boundary point k = (0, 0.5, 0), where time reversal makes them meet, and 9.7 meV lower than the band there. Near that point they part by 2αk, with a linear coefficient α of 0.99 eV Å along [0 1 0], 0.38 along [1 0 0], and next to nothing at right angles to both. The spins mix Rashba's pattern with Dresselhaus's. Their component along any one axis makes up at most 88% of their squared length, with each direction of k weighted by its splitting squared. Rashba's pattern makes up 17% of the spins' squared length, with the same weights.", "The remaining notes are on the crystal's structure and ground state.", "The crystal lies 18 meV per atom above another structure of this formula, one built by analogy with a form of BaSnS₂, in space group P2_1/c.", "At its size, the gap in r²SCAN+rVV10 is typically 20 to 40% too narrow, by our tests, and can be under half the real one."]}, "run_times": {"this_property": ["r²SCAN single point, 2 runs (8 atoms): 15 s (50 k-points) and 26 s (196 k-points) on 4 vCPUs (Intel Xeon).", "r²SCAN single point with band energies, 2 runs (8 atoms, 50 k-points): 24 s (bands at 31 k-points) and 36 s (bands at 92 k-points) on 4 vCPUs (Intel Xeon).", "r²SCAN+SOC single point with band energies (8 atoms, 50 k-points, with a search for the band edges over many further k-points): 49 s on 16 vCPUs (Intel Xeon).", "Together these used 20 vCPU-minutes."]}}